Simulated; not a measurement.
{"material": "amorphous SiO₂/largely crystalline HfO₂ with an oxide layer of 50% Mg and 50% Sr", "family": "dipole layers between amorphous silica and largely crystalline hafnia", "design": {"dopant": "Mg", "codopant": "Sr", "share": 50}, "added_cations_1e14_per_cm2": {"Mg": 3.63, "Sr": 3.63}, "method": "Learned potentials made this structure. NEP89 quenched the two films, and PET-MAD relaxed them, and then, with every mass set to 25 u, melted the middle of the stack at 5000 K, held it at 3200 K for 4.5 ps, cooled it to 1400 K in 9 ps and then to 100 K, and relaxed it. r²SCAN at 500 eV (PAW, Γ point, dipole correction) then relaxed it for up to 12 steps, towards 0.12 eV/Å. Atoms tagged 0 stayed where the potentials put them, and those tagged 2 moved as one body. The undoped stacks' and crystalline oxides' values were calculated beforehand in the DFT code, with the same PAW files. A threshold shift is the vacuum step of a blank, which is the same stack with a layer of HfO₂, less this stack's.", "check_against_measurements": "This method missed its check: for six elements, differences between mean shifts were 0.32 V off, where 0.25 was allowed and predicting no change gives 0.44. That supports a large change's direction, and not its size. The other quantities are unchecked. Measured with Sr alone, in other stacks: the most negative of five caps of unknown dose (Kirsch et al., Applied Physics Letters, 2008), whose shifts were 0.25 to 0.6 V in size (Sivasubramani et al., VLSI Symposium 2007).", "limits": "There is no silicon channel, gate metal or fixed charge, and the layer was put at the interface by hand. The potentials have no explicit long-range electrostatics. PET-MAD's energies favour large dipoles more than r²SCAN's do, so it probably exaggerates differences between layers. The slab's free faces can set its gap. The melt's height is fixed by an assumed volume for each oxide, which the added thickness mostly repeats.", "note": "This is one small glass. Its step scatters from glass to glass by 0.6 to 1.2 V, depending on the layer, so only the mean of many is a prediction. A state's shares are as the DFT code divides it among the atoms, and another division would give other shares.", "zero_of_the_shifts": "The blank only adds HfO₂ to HfO₂, which should shift nothing, yet its vacuum step lies 0.26 ± 0.05 V from that of the stack with no layer, for an unknown cause. So the zero of these shifts is unsure by about that much, and those from the blank were mostly more negative than the measured ones.", "threshold_shift_of_all_cells_V": {"mean": -0.717, "standard_error": 0.08, "cells": 128, "mean_from_the_stack_with_no_layer": -0.452}, "r2SCAN": {"vacuum_step_hafnia_less_silica_eV": -0.448, "slab_gap_eV": 4.453, "highest_filled_state_shares": {"O": 0.95, "Si": 0.0, "Hf": 0.04, "Sr": 0.0, "Mg": 0.0}, "lowest_empty_state_shares": {"O": 0.4, "Si": 0.0, "Hf": 0.59, "Sr": 0.01, "Mg": 0.0}, "threshold_shift_V": -1.14, "largest_force_left_eV_per_angstrom": 0.158, "dopants": {"Mg": {"effective_coordination_number": 4.44, "oxygen_bond_angstrom": 2.027, "share_of_its_oxygens_on_Si": 0.61, "share_of_its_oxygens_on_Hf": 0.5}, "Sr": {"effective_coordination_number": 4.97, "oxygen_bond_angstrom": 2.525, "share_of_its_oxygens_on_Si": 0.52, "share_of_its_oxygens_on_Hf": 0.52}}, "Si_O_Si_bridges": 40, "oxygens_on_one_Si": 16, "O_O_bonds": 0}, "structure_from_the_learned_potentials": {"cell_angstrom": [10.5, 10.5, 29.0], "elements": "O Si O O Si O O O O O O O Si Si O O Si Si O O Si O O O O O O Si Si O Si Si O Si Si Si O Si O O O Si Si O O O O O Si Si O O Si Si O O O O O O Si O O O O Si O O O O Si O O O O Hf O O Hf O O O O O O O Hf O O O O O O Hf O O O O Hf O O O Hf Hf O O Hf Hf O O O O O O O O Hf O Hf O Hf Hf O Hf O Hf O Hf O Hf Hf O Hf O O Hf O Hf Hf O O Hf O Hf Sr O Sr Mg Mg O O Mg O O Mg Sr O O O Sr", "tags": "1110101000100111000001001001111110110001010111110001001000010100101100101222221122111122212121221122121111222111111212221222212121112121222112111111111111111111", "positions_angstrom": [[2.07, 5.412, 10.155], [2.476, 2.078, 12.827], [10.22, 1.497, 10.967], [10.174, 3.996, 5.445], [7.802, 2.118, 14.017], [6.128, 1.006, 5.923], [5.514, 1.464, 10.314], [4.032, 7.667, 8.547], [0.287, 7.834, 7.761], [8.171, 8.088, 8.111], [5.378, 0.072, 12.627], [9.475, 1.37, 5.837], [5.433, 10.312, 6.818], [2.958, 4.121, 9.687], [9.874, 8.576, 10.046], [0.193, 8.748, 12.956], [9.619, 8.668, 8.511], [2.504, 10.096, 7.079], [2.319, 4.42, 5.824], [2.261, 8.677, 6.277], [0.765, 8.012, 6.217], [6.942, 6.759, 10.245], [1.303, 0.606, 6.706], [10.314, 9.224, 5.606], [8.637, 6.858, 12.277], [5.412, 8.695, 6.5], [7.575, 3.194, 5.747], [2.084, 6.487, 11.366], [4.616, 0.488, 11.313], [9.34, 1.511, 14.233], [7.018, 6.804, 11.971], [8.597, 1.34, 11.344], [10.043, 3.977, 10.079], [4.936, 7.294, 7.242], [0.068, 5.814, 15.708], [0.629, 2.889, 10.696], [6.409, 2.52, 8.05], [6.594, 1.3, 9.111], [6.242, 6.45, 7.69], [1.856, 2.876, 9.632], [8.523, 5.543, 8.669], [10.049, 7.218, 12.968], [10.264, 0.127, 6.49], [7.993, 1.545, 9.836], [3.547, 3.055, 13.483], [3.176, 1.185, 11.596], [1.616, 0.891, 13.608], [6.236, 5.422, 12.343], [9.132, 2.937, 6.154], [0.816, 5.0, 6.078], [6.099, 10.469, 8.3], [2.298, 7.973, 10.633], [6.217, 2.586, 6.424], [9.75, 4.507, 8.543], [3.288, 6.313, 12.403], [9.269, 3.171, 7.758], [0.504, 5.069, 7.676], [4.152, 6.164, 6.366], [0.719, 6.55, 5.513], [4.323, 9.552, 10.52], [3.755, 4.588, 6.597], [9.788, 6.759, 14.572], [2.544, 9.824, 8.671], [3.454, 4.271, 8.16], [0.673, 6.371, 12.171], [7.463, 6.754, 8.682], [4.222, 4.013, 10.655], [8.528, 10.399, 11.988], [3.888, 0.28, 6.677], [4.923, 3.544, 6.098], [3.302, 8.715, 9.581], [9.679, 10.195, 7.953], [6.783, 9.299, 16.323], [2.785, 2.496, 21.535], [0.059, 2.488, 21.729], [4.189, 7.737, 22.025], [2.817, 0.739, 23.486], [8.069, 0.74, 23.486], [8.424, 8.06, 16.131], [1.393, 5.54, 18.988], [0.053, 5.984, 21.734], [8.063, 4.239, 23.5], [5.017, 2.21, 17.365], [4.0, 4.081, 19.767], [1.739, 0.481, 18.882], [8.787, 9.295, 14.642], [9.436, 4.235, 22.025], [2.813, 4.236, 23.495], [0.378, 0.733, 23.544], [1.62, 6.154, 15.591], [2.776, 5.982, 21.538], [4.115, 8.193, 15.532], [8.026, 5.982, 21.539], [10.073, 5.987, 19.157], [8.036, 2.498, 21.539], [0.06, 9.483, 21.726], [10.086, 2.79, 18.005], [6.406, 8.071, 12.715], [1.527, 2.487, 23.117], [8.066, 7.735, 23.49], [3.977, 7.833, 19.933], [5.624, 7.742, 23.555], [5.504, 7.919, 17.29], [0.578, 10.0, 17.658], [1.89, 8.508, 18.193], [9.43, 4.239, 19.907], [4.189, 4.239, 22.024], [6.778, 2.49, 23.122], [5.306, 9.487, 21.733], [6.891, 0.617, 18.885], [4.225, 0.848, 19.96], [7.874, 2.011, 17.077], [9.466, 7.778, 19.884], [0.252, 0.901, 16.237], [6.791, 1.035, 14.679], [0.374, 7.736, 23.55], [9.575, 2.576, 16.095], [5.629, 0.739, 23.547], [9.441, 7.733, 22.022], [5.622, 4.239, 23.553], [8.058, 9.404, 19.444], [4.195, 0.74, 22.021], [2.814, 7.735, 23.492], [6.773, 5.988, 23.125], [5.31, 2.491, 21.732], [8.476, 2.403, 19.158], [5.302, 5.99, 21.738], [3.312, 9.628, 19.33], [2.784, 9.486, 21.536], [2.575, 7.573, 16.507], [0.124, 10.308, 14.468], [1.059, 9.055, 15.819], [1.526, 9.483, 23.117], [10.409, 4.255, 15.551], [8.036, 9.486, 21.537], [5.162, 2.546, 19.334], [0.372, 4.234, 23.551], [9.446, 0.735, 22.019], [6.776, 9.487, 23.119], [6.824, 3.555, 19.02], [9.333, 0.662, 19.857], [1.522, 5.983, 23.121], [6.759, 8.104, 18.834], [6.281, 0.685, 16.9], [1.533, 2.915, 19.466], [3.997, 6.528, 17.569], [4.091, 8.494, 13.175], [10.333, 9.772, 11.333], [4.262, 4.637, 12.55], [4.612, 9.757, 17.759], [9.178, 9.248, 17.668], [3.269, 6.024, 19.45], [7.8, 2.395, 12.33], [9.781, 6.407, 17.071], [7.11, 9.833, 13.379], [6.602, 4.055, 10.46], [6.918, 6.725, 16.32], [1.314, 3.085, 12.138], [7.847, 3.465, 14.88], [6.32, 4.322, 16.579]]}, "structure_after_r2SCAN": {"cell_angstrom": [10.5, 10.5, 29.0], "elements": "O Si O O Si O O O O O O O Si Si O O Si Si O O Si O O O O O O Si Si O Si Si O Si Si Si O Si O O O Si Si O O O O O Si Si O O Si Si O O O O O O Si O O O O Si O O O O Si O O O O Hf O O Hf O O O O O O O Hf O O O O O O Hf O O O O Hf O O O Hf Hf O O Hf Hf O O O O O O O O Hf O Hf O Hf Hf O Hf O Hf O Hf O Hf Hf O Hf O O Hf O Hf Hf O O Hf O Hf Sr O Sr Mg Mg O O Mg O O Mg Sr O O O Sr", "tags": "1110101000100111000001001001111110110001010111110001001000010100101100101222221122111122212121221122121111222111111212221222212121112121222112111111111111111111", "positions_angstrom": [[2.136, 5.437, 10.154], [2.594, 2.108, 12.718], [10.315, 1.481, 10.816], [10.174, 3.996, 5.445], [8.196, 2.376, 13.805], [6.128, 1.006, 5.923], [5.626, 1.484, 10.372], [4.032, 7.667, 8.547], [0.287, 7.834, 7.761], [8.171, 8.088, 8.111], [5.369, 0.125, 12.679], [9.475, 1.37, 5.837], [5.433, 10.312, 6.818], [3.014, 4.146, 9.693], [9.882, 8.595, 10.045], [0.334, 8.856, 12.823], [9.619, 8.668, 8.511], [2.504, 10.096, 7.079], [2.319, 4.42, 5.824], [2.261, 8.677, 6.277], [0.765, 8.012, 6.217], [6.932, 6.783, 10.232], [1.303, 0.606, 6.706], [10.314, 9.224, 5.606], [8.686, 6.984, 12.168], [5.412, 8.695, 6.5], [7.575, 3.194, 5.747], [2.145, 6.534, 11.346], [4.678, 0.509, 11.317], [9.678, 1.675, 14.017], [7.058, 6.897, 11.959], [8.688, 1.371, 11.196], [10.081, 3.986, 10.066], [4.936, 7.294, 7.242], [0.345, 6.19, 15.461], [0.689, 2.9, 10.651], [6.409, 2.52, 8.05], [6.594, 1.3, 9.111], [6.242, 6.45, 7.69], [1.917, 2.904, 9.603], [8.523, 5.543, 8.669], [10.112, 7.368, 12.818], [10.264, 0.127, 6.49], [8.053, 1.534, 9.708], [3.618, 3.106, 13.407], [3.276, 1.295, 11.439], [1.854, 0.836, 13.435], [6.312, 5.495, 12.368], [9.132, 2.937, 6.154], [0.816, 5.0, 6.078], [6.099, 10.469, 8.3], [2.346, 8.012, 10.617], [6.217, 2.586, 6.424], [9.75, 4.507, 8.543], [3.352, 6.371, 12.378], [9.269, 3.171, 7.758], [0.504, 5.069, 7.676], [4.152, 6.164, 6.366], [0.719, 6.55, 5.513], [4.388, 9.586, 10.498], [3.755, 4.588, 6.597], [9.871, 6.987, 14.418], [2.544, 9.824, 8.671], [3.454, 4.271, 8.16], [0.71, 6.43, 12.092], [7.463, 6.754, 8.682], [4.302, 4.053, 10.633], [8.54, 10.472, 11.894], [3.888, 0.28, 6.677], [4.923, 3.544, 6.098], [3.348, 8.746, 9.58], [9.679, 10.195, 7.953], [6.897, 9.65, 15.791], [3.497, 3.032, 21.142], [0.772, 3.024, 21.337], [4.901, 8.273, 21.632], [3.53, 1.275, 23.093], [8.781, 1.275, 23.093], [8.598, 8.453, 16.093], [1.996, 6.364, 18.412], [0.765, 6.52, 21.341], [8.775, 4.774, 23.108], [5.616, 2.695, 17.038], [4.685, 4.61, 19.424], [2.369, 1.125, 18.512], [9.017, 9.543, 14.511], [10.148, 4.77, 21.632], [3.525, 4.772, 23.103], [1.091, 1.269, 23.152], [1.864, 6.648, 15.283], [3.489, 6.518, 21.145], [4.154, 8.651, 15.641], [8.739, 6.518, 21.147], [10.627, 6.546, 18.858], [8.748, 3.034, 21.147], [0.772, 10.018, 21.333], [10.687, 3.206, 17.642], [6.446, 8.166, 12.694], [2.239, 3.023, 22.724], [8.778, 8.271, 23.098], [4.722, 8.376, 19.404], [6.337, 8.278, 23.162], [5.723, 8.337, 17.059], [0.958, 10.569, 17.598], [2.324, 9.122, 18.132], [10.182, 4.732, 19.537], [4.901, 4.774, 21.632], [7.49, 3.026, 22.729], [6.018, 10.023, 21.34], [7.43, 1.197, 18.712], [4.838, 1.413, 19.611], [8.467, 2.301, 16.782], [10.067, 8.36, 19.496], [0.78, 1.236, 15.978], [7.072, 1.433, 14.48], [1.087, 8.272, 23.157], [10.104, 2.883, 15.75], [6.341, 1.274, 23.155], [10.153, 8.269, 21.629], [6.334, 4.774, 23.161], [8.527, 9.965, 19.087], [4.907, 1.276, 21.628], [3.526, 8.271, 23.1], [7.485, 6.523, 22.732], [6.022, 3.027, 21.339], [9.099, 2.867, 18.778], [6.015, 6.526, 21.346], [3.852, 10.241, 18.992], [3.496, 10.022, 21.144], [2.721, 7.77, 16.63], [0.37, 10.382, 14.422], [1.183, 9.246, 15.868], [2.238, 10.019, 22.724], [10.84, 4.628, 15.293], [8.748, 10.022, 21.145], [5.856, 3.056, 18.977], [1.084, 4.77, 23.158], [10.158, 1.27, 21.627], [7.488, 10.023, 22.726], [7.512, 4.076, 18.614], [10.059, 1.061, 19.383], [2.234, 6.518, 22.728], [7.462, 8.6, 18.183], [6.743, 1.069, 16.585], [2.211, 3.458, 19.024], [4.435, 6.759, 17.274], [4.118, 8.556, 13.257], [10.402, 9.872, 11.248], [4.323, 4.704, 12.524], [5.208, 10.358, 17.508], [9.481, 9.936, 17.308], [3.936, 6.5, 19.154], [8.055, 2.564, 12.131], [10.102, 6.753, 16.877], [7.182, 9.962, 13.448], [6.69, 4.092, 10.484], [7.101, 7.116, 16.067], [1.356, 3.081, 12.1], [8.359, 3.768, 14.568], [6.826, 4.773, 16.164]]}, "run_times": ["melt and quench of 2 cells with the learned potential PET-MAD, 64 runs (160 atoms): 1,977 to 6,755 s each on 4 vCPUs (AMD EPYC, Intel Xeon).", "r²SCAN relaxation, 128 runs (160 atoms): 87 to 1,146 s each on 16 vCPUs (AMD EPYC, Intel Xeon).", "HSE06 single point, 4 runs (160 atoms): 406 to 487 s each on 16 vCPUs (AMD EPYC)."]}